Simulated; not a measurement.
{"formula": "Tl2BeSnS4", "space_group": "I-4", "property": "spin–orbit splittings at the band edges", "method": {"name": "r²SCAN with spin–orbit coupling", "program": "dft", "known_error": "In our tests on 11 semiconductors with no atom heavier than tellurium, r²SCAN's split-off energies were typically 5% under the measured ones (in Carrier and Wei, arXiv:cond-mat/0403409), while its gaps are usually too narrow, and its spin splittings have had only one test against measurement (Sakano et al., arXiv:1205.3005)."}, "notes": ["The bands, and so the gap, were made self-consistent with spin–orbit coupling, with no atom moved.", "Coordinates of k are in the reciprocal axes of the conventional cell.", "The remaining notes are on the crystal's structure and ground state.", "The gap in r²SCAN+rVV10 is typically 20 to 30% too narrow, by our tests.", "With spin–orbit coupling a gap in r²SCAN+rVV10 is usually too narrow, so it needn't be nearer the real one than the gap without."], "structure": {"cell": {"a": 6.933, "c": 8.106}, "sites": [["Tl", "2a", 0, 0, 0], ["Tl", "2c", 0, 0.5, 0.25], ["Be", "2b", 0, 0, 0.5], ["Sn", "2d", 0, 0.5, 0.75], ["S", "8g", 0.1513, 0.2328, 0.6098]], "relaxed_in": "r²SCAN+rVV10", "starting_structure": "a calculated one from the Alexandria database"}, "values": {"r²SCAN_gap_without_the_coupling_eV": 2.08, "r²SCAN_gap_with_the_coupling_eV": 1.82, "valence_top_at": "near k = (0, 0, 0.73)", "conduction_bottom_at": "near k = (0.04, 0.48, 0)", "valence_spin_splitting_meV": 0, "conduction_spin_splitting_meV": 320}, "ground_state": {"method": "r²SCAN+rVV10", "program": "dft", "energy_above_hull_meV_per_atom": 73, "magnetic_order": "none"}, "notes_on_the_results": {"notes": ["Without the coupling, neither edge is a threefold level that lies clear of the other bands, so no split-off energy is given.", "Spins at the valence edge: the band's two branches lie within 1 meV of each other. The edge is a valley away from the k-points at which time reversal makes them meet, so it has no linear coefficient. Of such points the band comes nearest to the edge at the zone-boundary point k = (0, 0, 1), 206 meV lower, near which its branches part by 2αk, with α of 0.07 eV Å across [0 0 1] and next to nothing along it.", "Spins at the conduction edge: the band's two branches lie 321 meV apart. The edge is a valley away from the k-points at which time reversal makes them meet, so it has no linear coefficient. Of such points the band comes nearest to the edge at the zone-boundary point k = (0.5, 0, 0.5), 358 meV higher, near which its branches part by 2αk, with α of 0.81 eV Å roughly along [2 −3 −1], 0.34 roughly along [3 2 0], and next to nothing at right angles to both."]}, "run_times": {"this_property": ["r²SCAN single point, 2 runs (8 atoms): 10 s (4×4×4 k-mesh) and 17 s (192 k-points) on 4 vCPUs (Intel Xeon).", "r²SCAN single point with band energies, 2 runs (8 atoms, 4×4×4 k-mesh): 14 s (bands at 22 k-points) and 22 s (bands at 56 k-points) on 4 vCPUs (Intel Xeon).", "r²SCAN+SOC single point with band energies (8 atoms, 4×4×4 k-mesh, with a search for the band edges over many further k-points): 25 s on 16 vCPUs (Intel Xeon).", "Together these used 11 vCPU-minutes."]}}